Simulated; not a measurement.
{"formula": "Rb2TcBr5F", "space_group": "I4mm", "property": "relaxed structure and formation energy", "method": {"name": "r²SCAN+rVV10", "program": "dft"}, "notes": ["A learned potential took the relaxation's first steps, and DFT finished it. No distortion of lower symmetry was looked for, except any that an order of spins or orbitals brings, so the crystal may be unstable against one.", "The hull is built from a list of measured and predicted phases of these elements, in the same method. Most of those were relaxed by a learned potential and then loosely by DFT, which in a few left the potential's cell as it was.", "In our tests the cohesive energies of 22 transition metals missed by 0.4 eV per atom on average, and a compound carries its elements' errors in proportion.", "The density takes Tc's mass number as 98.", "A label such as Br1 counts that element's sites, in the structure's order.", "The formation energy is relative to bcc Rb, hcp Tc, solid Br₂ and F₂ molecules.", "Our list of phases has no other structure of this formula, so none was compared.", "Technetium has no stable isotope, so this crystal is radioactive.", "Its gap is called direct or indirect in the zone of the magnetic cell, which is twice as large as the crystal's primitive cell and folds its bands.", "Without a U, the gap in r²SCAN+rVV10 of a compound with moments on an open d shell can be several times too narrow.", "r²SCAN+rVV10 can choose the wrong magnetic order, or give one to a crystal that really has none."], "values": {"formation_energy_eV_per_atom": -1.54, "energy_above_hull_meV_per_atom": 39, "cohesive_energy_eV_per_atom": 3.38, "band_gap_eV": 1.89, "gap_is_direct": false, "least_direct_gap_eV": 1.93, "density_g_per_cm3": 4.21, "volume_Å3_per_atom": 30.14, "magnetic_order": "antiferromagnetic", "kind_of_order_is_decided_in_this_method": true, "net_moment_μB_per_formula_unit": 0.0, "dimensions_of_bonding": 3, "is_polar": true, "nearest_neighbours_Å": {"Tc–F": 1.94, "Tc–Br": 2.5, "Rb–Br": 3.61}, "neighbours": {"Rb": "10 Br (4 at 3.61, 4 at 3.62 and 2 at 3.67 Å)", "Tc": "1 F at 1.94 Å and 5 Br (1 at 2.50 and 4 at 2.52 Å) [TcFBr₅ octahedron]", "Br1": "1 Tc at 2.50 Å and 4 Rb at 3.67 Å", "Br2": "1 Tc at 2.52 Å and 4 Rb (2 at 3.61 and 2 at 3.62 Å)", "F": "1 Tc at 1.94 Å"}, "shortest_distances_of_other_pairs_Å": {"Rb–F": 3.72}, "lowest_mixture_of_other_formulas": [{"formula": "Rb2TcBr6", "space_group": "Fm-3m", "share_of_atoms": 0.833, "formation_energy_eV_per_atom": -1.314, "structure_is_by_analogy": true}, {"formula": "Rb2TcF6", "space_group": "P-3m1", "share_of_atoms": 0.167, "formation_energy_eV_per_atom": -2.906}], "energy_above_that_mixture_meV_per_atom": 39}, "structure": {"cell": {"a": 7.345, "c": 10.057}, "sites": [["Rb", "4b", 0, 0.5, 0], ["Tc", "2a", 0, 0, 0.25], ["Br", "2a", 0, 0, 0.0018], ["Br", "8c", 0.2427, 0.2427, 0.2512], ["F", "2a", 0, 0, 0.4424]], "relaxed_in": "r²SCAN+rVV10", "before_relaxation": {"source": "a calculated one from the Alexandria database", "space_group": "I4mm", "cell": {"a": 7.605, "c": 10.441}, "sites": [["Rb", "4b", 0, 0.5, 0], ["Tc", "2a", 0, 0, 0.2488], ["Br", "2a", 0, 0, 0.0075], ["Br", "8c", 0.2364, 0.2364, 0.2512], ["F", "2a", 0, 0, 0.437]]}}, "notes_on_the_results": {"on_the_method": {"known_error": "On compounds with a large volume per atom in our tests, it missed measured formation enthalpies by 0.06 eV per atom and volumes by 1.7% on average. Its competing phases and elements may have used any of our builds. Put on one zero, their energies agreed within 0.13 meV per atom in nine of ten, but about one magnetic run in fifty ended in another state."}}, "run_times": {"relaxation_and_ground_state": ["The learned potential PET-MAD, first guess at the structure, which DFT may not use (9 atoms): 13 s on 4 vCPUs (AMD EPYC).", "r²SCAN+rVV10 single point, 8 runs: from 9 s (9 atoms, 45 k-points, light settings) to 27 s (9 atoms, 144 k-points, spin-polarised) on 4 vCPUs (Intel Xeon), summing to 2.4 min.", "r²SCAN+rVV10 single point, 3 runs (18 atoms, spin-polarised): from 11 s (32 k-points, light settings) to 17 s (72 k-points) on 16 vCPUs (Intel Xeon), summing to 41 s.", "r²SCAN+rVV10 relaxation (9 atoms, 45 k-points, spin-polarised, 5 steps): 11 s on 16 vCPUs (Intel Xeon).", "r²SCAN+rVV10 single point with band energies, 2 runs (18 atoms, 72 k-points, spin-polarised): 17 s (bands at 43 k-points) and 27 s (bands at 20 k-points) on 16 vCPUs.", "Together these used 36 vCPU-minutes."]}}